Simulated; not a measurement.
{"formula": "Ba2AsSe4", "space_group": "P2_1/m", "property": "band gap", "method": {"name": "HSE06, without phonons or spin–orbit coupling", "program": "dft", "known_error": "In our tests HSE06 closed several narrow gaps, of up to 0.3 eV, and an optical one of 0.75 eV. A zero can also be false where the real crystal has a lower symmetry."}, "notes": ["The calculation keeps the crystal's symmetry, so it could miss a gap that needs orbitals or charges to order, or atoms to pair."], "structure": {"cell": {"a": 6.728, "b": 6.994, "c": 9.625, "beta": 111.34}, "sites": [["Ba", "2e", 0.2251, 0.25, 0.0545], ["Ba", "2e", 0.2656, 0.25, 0.5687], ["As", "2e", 0.775, 0.25, 0.2001], ["Se", "2e", 0.6321, 0.25, 0.4067], ["Se", "2e", 0.6384, 0.25, 0.9138], ["Se", "4f", 0.0133, 0.5105, 0.2614]], "relaxed_in": "r²SCAN+rVV10", "starting_structure": "a calculated one from the Alexandria database"}, "values": {"band_gap_eV": 0.0}, "ground_state": {"method": "r²SCAN+rVV10", "program": "dft", "energy_above_hull_meV_per_atom": 71, "band_gap_eV": 0.0, "magnetic_order": "none"}, "run_times": {"this_property": ["HSE06 single point with band energies (14 atoms, 36 k-points, bands at 9 k-points): 48 s on 32 vCPUs (Intel Xeon)."]}}